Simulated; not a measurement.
{"material": "amorphous Al₀.₅P₀.₅O₁.₄₅N₀.₃₆ on InGaAs₂", "family": "amorphous insulators on silicon, germanium and other cubic channels", "design": {"channel": "InGaAs2", "host": "P", "guest": "Al", "share": 0.5, "nitrogen": 0.2}, "what": "one periodic stack of amorphous Al₀.₅P₀.₅O₁.₄₅N₀.₃₆ and InGaAs₂(001), with two interfaces", "formula": "Al30Ga24In24As40N24O96P30", "method": "A stack is periodic, with two abrupt interfaces on InGaAs₂(001), and has no native oxide, interlayer, hydrogen or fixed charge. Both of the channel's faces end in Ga and In. The insulator has just enough extra anions to take the electrons of the faces' cut bonds. The channel is an unstrained, ordered cell of eight atoms, and not a random alloy. The insulator was melted and quenched between the faces by the learned potential PET-MAD, with every mass set to 25 u, under restraints that keep the channel whole, its back bonds free of anions, the anions apart and the film unpolarised. Then r²SCAN relaxed it for up to about eight steps at one k-point, with the channel's inner planes held, and lined up the two sides by the potentials at their atoms. The insulator's edges are medians over 6 cells of the glass alone, which PET-MAD quenched and r²SCAN relaxed. They are from PBE0 with 1/ε∞ of exact exchange, in one snapshot of PET-MAD's zero-point and 300 K vibrations. The channel's edges are HSE06's at r²SCAN's lattice, with the valence edge raised as spin–orbit coupling raises r²SCAN's. The code is our DFT code, but for the channel's lattice and spin–orbit shift and the glass's ε∞, which are VASP's.", "check_against_measurements": {"summary": "This method failed its check, against internal photoemission from one group on 12 channels and photoemission from seven groups on silicon. Between channels, a change in the insulator's conduction edge over the channel's valence edge was 0.68 eV off (root mean square), where 0.5 was allowed and predicting no change gives 0.70. A change of insulator was 0.69 eV off for electrons, against 0.64, and 0.87 for holes, against 0.92. Without silica, both were about twice as far off as predicting no change. Against internal photoemission, the conduction edges of insulators other than silica lay 0.5 eV too low on silicon, on average, and 0.5 eV too high on germanium. Barriers for holes were 0.7 eV too high on average, and Al₂O₃'s and HfO₂'s on silicon 0.9 to 2.3 eV too high. Nine of the alloy channels weren't compared, SiGe among them. The channel's gap, which the barrier for electrons subtracts, is unchecked, as are the density, the permittivity and the bonds.", "properties": {}}, "caveats": ["The potential feels no long-range field, and it sets where the ions near the interface end up, and so the interface's dipole. Melting eight pairs again in r²SCAN moved their mean barriers by up to 0.7 eV, and the standard errors leave that out.", "A stack has a gap if r²SCAN gives it over 0.3 eV at its one k-point. The others are averaged in, and the mean is unsound if they are the majority.", "By our own rule, a cell is partly crystallised if its cations' strongest Bragg peak is over half a perfect crystal's. Glassy ones have 0.15 to 0.4 of it, and some lie between.", "The hybrid's gaps of these glasses can miss those of real films by about 2 eV either way. Silica's is 9.9 eV against a measured 8.9 (Afanas'ev and Stesmans, 2000)."], "against_photoemission": "This very pair wasn't compared. In the check's Al₂O₃ on InGaAs₂, the insulator's conduction edge over the channel's valence edge is 0.27 eV below one group's measured value, and the barrier for holes is 1.33 eV above what follows from that group's gap of the insulator. Nitrogen moves the valence edge, and this design may miss by another amount.", "this_stack": {"electron_barrier_ev": 4.722, "hole_barrier_ev": 2.133, "r2scan_gap_at_one_k_point_ev": 1.175}, "mean_of_all_stacks": {"electron_barrier_ev": 4.229, "hole_barrier_ev": 2.625, "percent_with_a_gap": 60.0}, "partly_crystallised": false, "strongest_bragg_peak_of_the_cations": 0.195, "mean_atom_of_the_channel_faces": {"bonds_to_insulator_anions": 2.0, "bonds_to_insulator_cations": 0.25, "bonds_along_the_face": 0.0, "share_with_under_four_bonds": 0.25}, "largest_force_left_ev_angstrom": 0.103, "quench_ps": 14.4, "structure_from_learned_potential": {"lattice_angstrom": [[11.782, 0.0, 0.0], [0.0, 11.782, 0.0], [0.0, 0.0, 34.383]], "sites_fractional": [["Ga", 0.0313, 0.0445, 0.4284], ["In", 0.2509, 0.2618, 0.4179], ["Ga", 0.0228, 0.5157, 0.4209], ["In", 0.2535, 0.7718, 0.4318], ["Ga", 0.4771, 0.986, 0.4195], ["In", 0.7551, 0.2677, 0.4335], ["Ga", 0.4631, 0.4585, 0.4218], ["In", 0.7743, 0.7521, 0.444], ["As", 0.1069, 0.3754, 0.3791], ["As", 0.3885, 0.1287, 0.3784], ["As", 0.1054, 0.8773, 0.3882], ["As", 0.3832, 0.6319, 0.389], ["As", 0.6149, 0.3672, 0.3829], ["As", 0.8849, 0.135, 0.3881], ["As", 0.6208, 0.8592, 0.3901], ["As", 0.8786, 0.6307, 0.3886], ["Ga", 0.9923, 0.2462, 0.34], ["In", 0.246, 0.9949, 0.3427], ["Ga", 0.9992, 0.75, 0.3431], ["In", 0.2537, 0.5078, 0.3422], ["Ga", 0.506, 0.2484, 0.3393], ["In", 0.7468, 0.9971, 0.3453], ["Ga", 0.5027, 0.7486, 0.3433], ["In", 0.7497, 0.4991, 0.3431], ["As", 0.1151, 0.125, 0.2998], ["As", 0.385, 0.375, 0.2998], ["As", 0.1151, 0.625, 0.2998], ["As", 0.385, 0.875, 0.2998], ["As", 0.6151, 0.125, 0.2998], ["As", 0.885, 0.375, 0.2998], ["As", 0.6151, 0.625, 0.2998], ["As", 0.885, 0.875, 0.2998], ["Ga", 0.0, 0.0, 0.257], ["In", 0.25, 0.25, 0.257], ["Ga", 0.0, 0.5, 0.257], ["In", 0.25, 0.75, 0.257], ["Ga", 0.5, 0.0, 0.257], ["In", 0.75, 0.25, 0.257], ["Ga", 0.5, 0.5, 0.257], ["In", 0.75, 0.75, 0.257], ["As", 0.1151, 0.375, 0.2142], ["As", 0.385, 0.125, 0.2142], ["As", 0.1151, 0.875, 0.2142], ["As", 0.385, 0.625, 0.2142], ["As", 0.6151, 0.375, 0.2142], ["As", 0.885, 0.125, 0.2142], ["As", 0.6151, 0.875, 0.2142], ["As", 0.885, 0.625, 0.2142], ["Ga", 0.0, 0.25, 0.1713], ["In", 0.25, 0.0, 0.1713], ["Ga", 0.0, 0.75, 0.1713], ["In", 0.25, 0.5, 0.1713], ["Ga", 0.5, 0.25, 0.1713], ["In", 0.75, 0.0, 0.1713], ["Ga", 0.5, 0.75, 0.1713], ["In", 0.75, 0.5, 0.1713], ["As", 0.1151, 0.125, 0.1285], ["As", 0.385, 0.375, 0.1285], ["As", 0.1151, 0.625, 0.1285], ["As", 0.385, 0.875, 0.1285], ["As", 0.6151, 0.125, 0.1285], ["As", 0.885, 0.375, 0.1285], ["As", 0.6151, 0.625, 0.1285], ["As", 0.885, 0.875, 0.1285], ["Ga", 0.9932, 0.012, 0.0876], ["In", 0.2593, 0.2422, 0.0841], ["Ga", 0.9964, 0.51, 0.0873], ["In", 0.2492, 0.7482, 0.0864], ["Ga", 0.5009, 0.0057, 0.085], ["In", 0.7523, 0.241, 0.0835], ["Ga", 0.5054, 0.4871, 0.0843], ["In", 0.7537, 0.7483, 0.083], ["As", 0.1126, 0.3803, 0.0491], ["As", 0.4079, 0.1381, 0.0393], ["As", 0.1136, 0.8894, 0.0489], ["As", 0.377, 0.6079, 0.0455], ["As", 0.631, 0.3736, 0.0392], ["As", 0.8741, 0.1081, 0.0403], ["As", 0.6267, 0.8911, 0.0435], ["As", 0.8973, 0.6323, 0.0392], ["Ga", 0.9747, 0.2676, 0.0108], ["In", 0.2824, 0.9808, 0.0116], ["Ga", 0.976, 0.8114, 0.0023], ["In", 0.2044, 0.5261, 0.0023], ["Ga", 0.5841, 0.2606, 0.9789], ["In", 0.7332, 0.9845, 0.9775], ["Ga", 0.5008, 0.7511, 0.0176], ["In", 0.8203, 0.4473, 0.0026], ["O", 0.5498, 0.0035, 0.4676], ["O", 0.8781, 0.1138, 0.8642], ["N", 0.646, 0.1836, 0.8715], ["Al", 0.8299, 0.3953, 0.6678], ["O", 0.4583, 0.0391, 0.6177], ["P", 0.1377, 0.7252, 0.9378], ["N", 0.5332, 0.391, 0.7299], ["P", 0.0281, 0.0955, 0.7379], ["O", 0.4131, 0.3642, 0.7976], ["N", 0.2988, 0.5307, 0.8228], ["O", 0.5223, 0.7279, 0.6994], ["P", 0.2708, 0.8248, 0.683], ["N", 0.9299, 0.2789, 0.6743], ["Al", 0.4239, 0.2702, 0.4821], ["O", 0.5744, 0.4315, 0.6128], ["N", 0.9808, 0.0256, 0.7759], ["O", 0.385, 0.4882, 0.5907], ["P", 0.9238, 0.1355, 0.565], ["O", 0.5055, 0.9783, 0.8457], ["O", 0.5686, 0.972, 0.6783], ["Al", 0.8656, 0.9547, 0.7329], ["Al", 0.2746, 0.4282, 0.7781], ["P", 0.7593, 0.8188, 0.8469], ["P", 0.8779, 0.6335, 0.6379], ["O", 0.9085, 0.5439, 0.8417], ["O", 0.7652, 0.8744, 0.4933], ["O", 0.8451, 0.3345, 0.4795], ["O", 0.3629, 0.2713, 0.7045], ["P", 0.2671, 0.4633, 0.8619], ["Al", 0.0064, 0.8171, 0.8636], ["O", 0.1331, 0.4945, 0.769], ["O", 0.5865, 0.5041, 0.4533], ["O", 0.2423, 0.506, 0.5222], ["O", 0.1622, 0.5176, 0.8799], ["Al", 0.3607, 0.8414, 0.945], ["O", 0.5084, 0.4918, 0.971], ["Al", 0.974, 0.0793, 0.8294], ["P", 0.6324, 0.3175, 0.7097], ["Al", 0.5463, 0.9598, 0.8945], ["N", 0.2333, 0.3347, 0.8483], ["Al", 0.2379, 0.2275, 0.7279], ["O", 0.4799, 0.836, 0.9134], ["Al", 0.0902, 0.4882, 0.9228], ["O", 0.6367, 0.7697, 0.5646], ["O", 0.2422, 0.2787, 0.7747], ["Al", 0.4825, 0.4476, 0.9205], ["O", 0.5633, 0.219, 0.465], ["P", 0.1632, 0.5843, 0.4987], ["P", 0.409, 0.3957, 0.7055], ["O", 0.4772, 0.0906, 0.9126], ["O", 0.2654, 0.7398, 0.929], ["O", 0.4409, 0.929, 0.7799], ["O", 0.3349, 0.7124, 0.7883], ["O", 0.9991, 0.2305, 0.7451], ["O", 0.4884, 0.8269, 0.6334], ["O", 0.1203, 0.5171, 0.4617], ["N", 0.5915, 0.2739, 0.6687], ["N", 0.1087, 0.1596, 0.8312], ["N", 0.1732, 0.1103, 0.4416], ["Al", 0.0505, 0.8797, 0.785], ["O", 0.746, 0.0244, 0.7563], ["P", 0.702, 0.9495, 0.6671], ["O", 0.6477, 0.3919, 0.8102], ["P", 0.3941, 0.6277, 0.8145], ["N", 0.0529, 0.6223, 0.5237], ["O", 0.866, 0.7015, 0.5362], ["O", 0.0148, 0.36, 0.8416], ["O", 0.8629, 0.8739, 0.9761], ["O", 0.5919, 0.6928, 0.9777], ["O", 0.9679, 0.0214, 0.4777], ["O", 0.3489, 0.9373, 0.6713], ["O", 0.7471, 0.9445, 0.8369], ["P", 0.9195, 0.4322, 0.8637], ["O", 0.5993, 0.2321, 0.5965], ["Al", 0.1945, 0.0235, 0.8343], ["O", 0.7223, 0.5306, 0.961], ["P", 0.2644, 0.0476, 0.4686], ["N", 0.3634, 0.3662, 0.4481], ["O", 0.7346, 0.1062, 0.4762], ["O", 0.4332, 0.24, 0.8644], ["O", 0.9853, 0.4317, 0.722], ["N", 0.5622, 0.111, 0.7884], ["P", 0.5783, 0.583, 0.4889], ["Al", 0.5751, 0.2611, 0.5483], ["P", 0.041, 0.5397, 0.7433], ["O", 0.2674, 0.0161, 0.8765], ["O", 0.7573, 0.3485, 0.626], ["O", 0.924, 0.1254, 0.6094], ["Al", 0.7115, 0.2874, 0.836], ["O", 0.8415, 0.0444, 0.5476], ["O", 0.3834, 0.8287, 0.9949], ["P", 0.6045, 0.1075, 0.4851], ["N", 0.9545, 0.0524, 0.7021], ["O", 0.3528, 0.1361, 0.482], ["Al", 0.8316, 0.0041, 0.499], ["Al", 0.7472, 0.0613, 0.8737], ["O", 0.6998, 0.8742, 0.6318], ["O", 0.3599, 0.4627, 0.893], ["N", 0.5288, 0.3, 0.9282], ["O", 0.8537, 0.4628, 0.5366], ["N", 0.0823, 0.2568, 0.9014], ["P", 0.4655, 0.9533, 0.6477], ["O", 0.7545, 0.0661, 0.6595], ["O", 0.9789, 0.8358, 0.7384], ["O", 0.4271, 0.6879, 0.8522], ["P", 0.6835, 0.1281, 0.771], ["Al", 0.3856, 0.4761, 0.5396], ["Al", 0.894, 0.1288, 0.6594], ["P", 0.4571, 0.7115, 0.6634], ["O", 0.447, 0.3288, 0.5296], ["O", 0.9537, 0.4589, 0.9057], ["O", 0.9346, 0.7335, 0.6587], ["O", 0.6827, 0.1477, 0.9796], ["N", 0.6763, 0.6707, 0.4877], ["O", 0.013, 0.7578, 0.8152], ["O", 0.7626, 0.1929, 0.7987], ["Al", 0.725, 0.7652, 0.527], ["O", 0.0783, 0.203, 0.9739], ["O", 0.6845, 0.9809, 0.9128], ["O", 0.7594, 0.6596, 0.6236], ["O", 0.3338, 0.9454, 0.447], ["P", 0.0156, 0.309, 0.7073], ["N", 0.8907, 0.2567, 0.5501], ["Al", 0.0666, 0.9886, 0.5187], ["P", 0.4721, 0.0294, 0.8061], ["O", 0.7656, 0.8904, 0.7], ["O", 0.2665, 0.2037, 0.9392], ["O", 0.9519, 0.593, 0.6035], ["P", 0.464, 0.501, 0.6264], ["O", 0.9481, 0.7353, 0.4685], ["O", 0.578, 0.1212, 0.528], ["Al", 0.5351, 0.4332, 0.7838], ["N", 0.028, 0.8505, 0.5307], ["O", 0.0483, 0.9501, 0.8454], ["Al", 0.3454, 0.25, 0.8188], ["P", 0.6029, 0.5782, 0.9564], ["O", 0.333, 0.468, 0.7323], ["O", 0.8614, 0.8052, 0.8748], ["N", 0.5147, 0.6289, 0.6309], ["O", 0.145, 0.8377, 0.6723], ["O", 0.3553, 0.0975, 0.8101], ["O", 0.8139, 0.362, 0.8637], ["Al", 0.0321, 0.7625, 0.696], ["O", 0.1662, 0.3869, 0.952], ["O", 0.1407, 0.3043, 0.6978], ["O", 0.6493, 0.7808, 0.8664], ["Al", 0.5326, 0.7108, 0.8864], ["N", 0.4127, 0.4507, 0.664], ["O", 0.2094, 0.9884, 0.503], ["O", 0.0444, 0.1011, 0.551], ["Al", 0.3186, 0.8506, 0.7734], ["O", 0.0757, 0.7384, 0.8985], ["O", 0.1586, 0.0965, 0.732], ["N", 0.5651, 0.5821, 0.9113], ["O", 0.1984, 0.9154, 0.7954], ["N", 0.3224, 0.716, 0.6641], ["Al", 0.3193, 0.0818, 0.916], ["O", 0.4977, 0.5775, 0.7943], ["O", 0.0795, 0.6268, 0.7135], ["O", 0.7834, 0.7422, 0.8113], ["Al", 0.9323, 0.5728, 0.5544], ["P", 0.9815, 0.7441, 0.5122], ["O", 0.6668, 0.2065, 0.7332], ["O", 0.0981, 0.8185, 0.9657], ["P", 0.6311, 0.316, 0.6282], ["P", 0.822, 0.3407, 0.5246], ["O", 0.8739, 0.5345, 0.6665], ["O", 0.7402, 0.3902, 0.7087], ["N", 0.1131, 0.6031, 0.9567], ["Al", 0.6367, 0.7438, 0.6128], ["O", 0.9369, 0.5861, 0.7642], ["N", 0.4837, 0.5735, 0.5181], ["P", 0.1473, 0.257, 0.9409], ["O", 0.2703, 0.8353, 0.7271], ["O", 0.6905, 0.3342, 0.5286], ["P", 0.5287, 0.2086, 0.8926], ["Al", 0.9056, 0.6537, 0.8076], ["O", 0.2259, 0.6907, 0.4842], ["P", 0.1123, 0.2703, 0.8569], ["O", 0.305, 0.9775, 0.951]]}, "structure_after_r2scan": {"lattice_angstrom": [[11.782, 0.0, 0.0], [0.0, 11.782, 0.0], [0.0, 0.0, 34.383]], "sites_fractional": [["Ga", 0.03, 0.0465, 0.4285], ["In", 0.2469, 0.2649, 0.4179], ["Ga", 0.0212, 0.5192, 0.4205], ["In", 0.2525, 0.7721, 0.4321], ["Ga", 0.4761, 0.9857, 0.4185], ["In", 0.7497, 0.2694, 0.4352], ["Ga", 0.4639, 0.4582, 0.4207], ["In", 0.7732, 0.7523, 0.443], ["As", 0.1036, 0.3772, 0.3787], ["As", 0.3871, 0.13, 0.3785], ["As", 0.1035, 0.8766, 0.3885], ["As", 0.384, 0.6338, 0.3891], ["As", 0.6156, 0.3653, 0.3821], ["As", 0.8827, 0.1389, 0.3887], ["As", 0.6194, 0.8578, 0.3897], ["As", 0.8785, 0.633, 0.3874], ["Ga", 0.9916, 0.2454, 0.3401], ["In", 0.2449, 0.9941, 0.3434], ["Ga", 0.0003, 0.7507, 0.3428], ["In", 0.254, 0.5083, 0.343], ["Ga", 0.5046, 0.2476, 0.339], ["In", 0.7471, 0.9982, 0.3462], ["Ga", 0.5021, 0.7484, 0.3429], ["In", 0.7498, 0.4993, 0.3431], ["As", 0.1151, 0.125, 0.2998], ["As", 0.385, 0.375, 0.2998], ["As", 0.1151, 0.625, 0.2998], ["As", 0.385, 0.875, 0.2998], ["As", 0.6151, 0.125, 0.2998], ["As", 0.885, 0.375, 0.2998], ["As", 0.6151, 0.625, 0.2998], ["As", 0.885, 0.875, 0.2998], ["Ga", 0.0, 0.0, 0.257], ["In", 0.25, 0.25, 0.257], ["Ga", 0.0, 0.5, 0.257], ["In", 0.25, 0.75, 0.257], ["Ga", 0.5, 0.0, 0.257], ["In", 0.75, 0.25, 0.257], ["Ga", 0.5, 0.5, 0.257], ["In", 0.75, 0.75, 0.257], ["As", 0.1151, 0.375, 0.2142], ["As", 0.385, 0.125, 0.2142], ["As", 0.1151, 0.875, 0.2142], ["As", 0.385, 0.625, 0.2142], ["As", 0.6151, 0.375, 0.2142], ["As", 0.885, 0.125, 0.2142], ["As", 0.6151, 0.875, 0.2142], ["As", 0.885, 0.625, 0.2142], ["Ga", 0.0, 0.25, 0.1713], ["In", 0.25, 0.0, 0.1713], ["Ga", 0.0, 0.75, 0.1713], ["In", 0.25, 0.5, 0.1713], ["Ga", 0.5, 0.25, 0.1713], ["In", 0.75, 0.0, 0.1713], ["Ga", 0.5, 0.75, 0.1713], ["In", 0.75, 0.5, 0.1713], ["As", 0.1151, 0.125, 0.1285], ["As", 0.385, 0.375, 0.1285], ["As", 0.1151, 0.625, 0.1285], ["As", 0.385, 0.875, 0.1285], ["As", 0.6151, 0.125, 0.1285], ["As", 0.885, 0.375, 0.1285], ["As", 0.6151, 0.625, 0.1285], ["As", 0.885, 0.875, 0.1285], ["Ga", 0.9934, 0.0096, 0.0881], ["In", 0.2595, 0.2418, 0.0848], ["Ga", 0.9951, 0.5074, 0.088], ["In", 0.2468, 0.75, 0.0863], ["Ga", 0.4991, 0.0075, 0.0842], ["In", 0.7539, 0.2427, 0.0839], ["Ga", 0.4992, 0.4923, 0.0853], ["In", 0.7491, 0.7557, 0.0838], ["As", 0.1144, 0.3844, 0.0476], ["As", 0.4067, 0.1427, 0.0387], ["As", 0.113, 0.8917, 0.0476], ["As", 0.3723, 0.6091, 0.0447], ["As", 0.6119, 0.3615, 0.0393], ["As", 0.8697, 0.1023, 0.0399], ["As", 0.6234, 0.8932, 0.0411], ["As", 0.9064, 0.6467, 0.0413], ["Ga", 0.0113, 0.2304, 0.0183], ["In", 0.28, 0.9866, 0.01], ["Ga", 0.9743, 0.8269, 0.9994], ["In", 0.2093, 0.5266, 0.9985], ["Ga", 0.5837, 0.2629, 0.973], ["In", 0.7227, 0.9857, 0.9722], ["Ga", 0.4906, 0.7558, 0.0165], ["In", 0.7563, 0.5118, 0.0171], ["O", 0.5505, 0.0005, 0.4662], ["O", 0.8701, 0.1121, 0.8641], ["N", 0.6352, 0.1828, 0.8694], ["Al", 0.8172, 0.3882, 0.6648], ["O", 0.44, 0.0367, 0.6174], ["P", 0.1294, 0.7243, 0.936], ["N", 0.5182, 0.3884, 0.729], ["P", 0.015, 0.0901, 0.7376], ["O", 0.3982, 0.3634, 0.797], ["N", 0.283, 0.53, 0.822], ["O", 0.5132, 0.7269, 0.6974], ["P", 0.2573, 0.8193, 0.682], ["N", 0.9133, 0.2716, 0.6749], ["Al", 0.4253, 0.2689, 0.4801], ["O", 0.5715, 0.4306, 0.6154], ["N", 0.9693, 0.0197, 0.7757], ["O", 0.3838, 0.4802, 0.5891], ["P", 0.9234, 0.1305, 0.5654], ["O", 0.4977, 0.9806, 0.8426], ["O", 0.5559, 0.9674, 0.6766], ["Al", 0.8522, 0.9497, 0.7315], ["Al", 0.2596, 0.4278, 0.7767], ["P", 0.7479, 0.8174, 0.8462], ["P", 0.8712, 0.6276, 0.6354], ["O", 0.8987, 0.5417, 0.8421], ["O", 0.7644, 0.8722, 0.4925], ["O", 0.8438, 0.3337, 0.4803], ["O", 0.3465, 0.2712, 0.7034], ["P", 0.252, 0.4614, 0.8607], ["Al", 0.994, 0.8151, 0.8629], ["O", 0.1174, 0.4912, 0.7684], ["O", 0.5873, 0.4981, 0.4533], ["O", 0.2426, 0.5029, 0.5204], ["O", 0.1469, 0.5136, 0.8795], ["Al", 0.3488, 0.8456, 0.9428], ["O", 0.4919, 0.4933, 0.9684], ["Al", 0.9638, 0.0742, 0.829], ["P", 0.6196, 0.3193, 0.7083], ["Al", 0.5367, 0.958, 0.8909], ["N", 0.2199, 0.332, 0.8479], ["Al", 0.2228, 0.2259, 0.7271], ["O", 0.4672, 0.838, 0.9112], ["Al", 0.0769, 0.4863, 0.9227], ["O", 0.6348, 0.7638, 0.563], ["O", 0.2269, 0.2784, 0.7738], ["Al", 0.47, 0.4482, 0.9173], ["O", 0.5655, 0.2157, 0.4634], ["P", 0.1649, 0.5829, 0.4975], ["P", 0.3944, 0.3947, 0.7045], ["O", 0.4699, 0.09, 0.9106], ["O", 0.257, 0.7396, 0.9274], ["O", 0.4269, 0.9265, 0.7779], ["O", 0.3213, 0.7095, 0.7862], ["O", 0.9826, 0.224, 0.7453], ["O", 0.4734, 0.8246, 0.6313], ["O", 0.1255, 0.5188, 0.4592], ["N", 0.5781, 0.2654, 0.6688], ["N", 0.0981, 0.1556, 0.831], ["N", 0.1721, 0.1124, 0.4406], ["Al", 0.0386, 0.8741, 0.7823], ["O", 0.736, 0.0278, 0.7533], ["P", 0.6889, 0.9413, 0.6662], ["O", 0.6338, 0.3901, 0.8087], ["P", 0.3788, 0.6264, 0.8133], ["N", 0.0516, 0.6183, 0.5213], ["O", 0.8649, 0.6972, 0.5327], ["O", 0.0007, 0.3548, 0.8423], ["O", 0.8552, 0.8784, 0.9741], ["O", 0.577, 0.6942, 0.9758], ["O", 0.9679, 0.0219, 0.4776], ["O", 0.3355, 0.9319, 0.6713], ["O", 0.74, 0.9426, 0.8349], ["P", 0.9068, 0.4296, 0.864], ["O", 0.5763, 0.2294, 0.5961], ["Al", 0.1813, 0.0177, 0.8342], ["O", 0.7047, 0.5322, 0.9604], ["P", 0.2636, 0.0484, 0.4672], ["N", 0.3639, 0.3665, 0.4468], ["O", 0.7351, 0.1022, 0.4757], ["O", 0.4207, 0.2372, 0.8624], ["O", 0.9661, 0.426, 0.7228], ["N", 0.5483, 0.1101, 0.7835], ["P", 0.5778, 0.5799, 0.4881], ["Al", 0.5714, 0.2569, 0.5475], ["P", 0.0243, 0.5346, 0.7427], ["O", 0.262, 0.0123, 0.8748], ["O", 0.7455, 0.3301, 0.6245], ["O", 0.9202, 0.1194, 0.6096], ["Al", 0.6994, 0.2876, 0.8344], ["O", 0.8397, 0.0416, 0.5474], ["O", 0.3754, 0.8337, 0.9928], ["P", 0.605, 0.1038, 0.4842], ["N", 0.9439, 0.0455, 0.7014], ["O", 0.3532, 0.1356, 0.4803], ["Al", 0.8323, 0.0008, 0.499], ["Al", 0.7376, 0.0621, 0.8706], ["O", 0.6875, 0.8627, 0.6318], ["O", 0.3454, 0.4628, 0.8919], ["N", 0.5203, 0.3018, 0.9248], ["O", 0.8512, 0.4593, 0.5381], ["N", 0.0721, 0.2516, 0.9017], ["P", 0.4508, 0.9492, 0.6466], ["O", 0.744, 0.0563, 0.6576], ["O", 0.9668, 0.83, 0.7371], ["O", 0.4112, 0.689, 0.8507], ["P", 0.6731, 0.1294, 0.7691], ["Al", 0.3851, 0.4719, 0.5382], ["Al", 0.8823, 0.1218, 0.659], ["P", 0.4469, 0.7109, 0.6616], ["O", 0.4474, 0.3264, 0.5274], ["O", 0.9405, 0.4549, 0.9063], ["O", 0.918, 0.7276, 0.6589], ["O", 0.6812, 0.1513, 0.9791], ["N", 0.6739, 0.6695, 0.4856], ["O", 0.9983, 0.7571, 0.8145], ["O", 0.7502, 0.1865, 0.7996], ["Al", 0.7235, 0.7617, 0.5257], ["O", 0.0871, 0.1901, 0.9735], ["O", 0.6743, 0.982, 0.9103], ["O", 0.7513, 0.6474, 0.6212], ["O", 0.3319, 0.9468, 0.4452], ["P", 0.9979, 0.3038, 0.7078], ["N", 0.8947, 0.2529, 0.5499], ["Al", 0.0677, 0.9858, 0.5184], ["P", 0.46, 0.0292, 0.8028], ["O", 0.7503, 0.8841, 0.7], ["O", 0.2663, 0.2099, 0.9354], ["O", 0.9509, 0.6021, 0.601], ["P", 0.4571, 0.4975, 0.6259], ["O", 0.9484, 0.7323, 0.4658], ["O", 0.5765, 0.1177, 0.5268], ["Al", 0.5203, 0.431, 0.7825], ["N", 0.0254, 0.8475, 0.5283], ["O", 0.0383, 0.9484, 0.8473], ["Al", 0.3294, 0.2477, 0.8165], ["P", 0.5849, 0.5807, 0.9538], ["O", 0.3188, 0.4675, 0.7313], ["O", 0.8485, 0.802, 0.8746], ["N", 0.5044, 0.6271, 0.6292], ["O", 0.1318, 0.8297, 0.6702], ["O", 0.3439, 0.0968, 0.8076], ["O", 0.7996, 0.3617, 0.8634], ["Al", 0.0191, 0.7564, 0.6947], ["O", 0.1532, 0.3839, 0.9522], ["O", 0.1231, 0.3026, 0.6983], ["O", 0.6349, 0.7868, 0.8657], ["Al", 0.5178, 0.7127, 0.8839], ["N", 0.4004, 0.4498, 0.663], ["O", 0.2089, 0.9882, 0.5014], ["O", 0.0438, 0.0947, 0.5518], ["Al", 0.3044, 0.8482, 0.7718], ["O", 0.0647, 0.7348, 0.8974], ["O", 0.1455, 0.0943, 0.7319], ["N", 0.5527, 0.5835, 0.9087], ["O", 0.1849, 0.911, 0.7951], ["N", 0.312, 0.7113, 0.6636], ["Al", 0.3128, 0.0832, 0.9134], ["O", 0.4831, 0.5747, 0.794], ["O", 0.0629, 0.6194, 0.7122], ["O", 0.7691, 0.7369, 0.8116], ["Al", 0.9321, 0.5715, 0.5527], ["P", 0.9806, 0.7408, 0.5097], ["O", 0.6675, 0.2193, 0.7345], ["O", 0.0924, 0.8208, 0.9631], ["P", 0.6175, 0.3079, 0.6281], ["P", 0.8222, 0.337, 0.5257], ["O", 0.8742, 0.5215, 0.6607], ["O", 0.7215, 0.399, 0.7038], ["N", 0.1061, 0.6028, 0.956], ["Al", 0.6295, 0.7338, 0.6111], ["O", 0.9221, 0.5832, 0.7641], ["N", 0.4831, 0.5707, 0.5171], ["P", 0.1445, 0.2548, 0.9393], ["O", 0.2512, 0.8311, 0.7261], ["O", 0.691, 0.3268, 0.53], ["P", 0.5178, 0.2073, 0.8896], ["Al", 0.8927, 0.6505, 0.8074], ["O", 0.2285, 0.6901, 0.4842], ["P", 0.0997, 0.266, 0.8565], ["O", 0.2941, 0.9823, 0.9496]]}, "definitions": "The barrier for holes is the channel's valence edge less the insulator's, and that for electrons is the insulator's conduction edge less the channel's. By our own rule, the glass's valence edge passes over one filled level for every 20 anions, which in oxides usually puts it 0.2 to 0.7 eV under the highest, and with nitrogen can put it further. Its conduction edge passes over up to as many empty levels that are spread over fewer than ten atoms.", "run_times": ["r²SCAN and HSE06 on the channel's crystal in our DFT code (8 atoms): 279 s on 16 vCPUs (AMD EPYC).", "melt, quench and vibrations of the glass with PET-MAD, 6 runs (118 atoms): 2,009 to 2,146 s each on 4 vCPUs (AMD EPYC).", "r²SCAN relaxation of the glass in our DFT code, 6 runs (118 atoms): 98 to 514 s each on 16 vCPUs (AMD EPYC, Intel Xeon).", "levels of the glass in our DFT code, once with HSE06 and twice with dielectric-dependent PBE0, 6 runs (118 atoms): 332 to 387 s each on 16 vCPUs (AMD EPYC, Intel Xeon).", "melt and quench of the insulator on the channel with PET-MAD, 10 runs (268 atoms): 627 to 3,423 s each on 16 vCPUs (AMD EPYC, Intel Xeon).", "r²SCAN relaxation of the stack in our DFT code, 10 runs (268 atoms): 294 to 1,040 s each on 16 vCPUs (AMD EPYC, Intel Xeon)."]}